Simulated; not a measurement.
{"formula": "Sc4Co2Ru", "space_group": "R-3m", "property": "magnetic ordering temperature, exchange couplings and magnons", "method": {"name": "r²SCAN linear response, with a classical Monte Carlo", "program": "The DFT code and UppASD 6.0.2"}, "notes": ["The spins are turned slightly, with all the electrons free to relax, and the energy is mapped on E = −Σ J e·e over pairs of unit vectors, so a positive J favours parallel spins.", "The response is on a k-mesh of 432 points, with 152 empty bands and a smearing of 0.1 eV.", "The model leaves out anisotropy, which can hold a collinear order against a small gain.", "The Curie–Weiss temperature is much rougher than an ordering temperature, and can have the wrong sign where couplings compete.", "A coupling's neighbours are the number of such pairs that an atom of its first site has, on average.", "An element's sites are numbered as they come in the structure.", "The remaining notes are on the crystal's structure and ground state.", "r²SCAN puts the magnetic metals Cr, Fe and Co too low in energy beside many of their compounds, so one that has been made can seem unstable, most of all where that element is among its competing phases."], "caution": "Some of these results are doubtful; see the notes after them.", "structure": {"cell": {"a": 4.462, "c": 21.262}, "sites": [["Sc", "6c", 0, 0, 0.1263], ["Sc", "6c", 0, 0, 0.3782], ["Co", "6c", 0, 0, 0.2532], ["Ru", "3a", 0, 0, 0]], "relaxed_in": "r²SCAN", "starting_structure": "a calculated one from the Alexandria database"}, "values": {"neel_temperature_K": null, "mean_field_temperature_K": null, "curie_weiss_temperature_K": -73, "model_keeps_the_order": false, "magnon_bandwidth_meV": null, "mean_spins_within_spheres_μB": {"Co": 0.71}, "chief_couplings": [{"pair": "Co–Co", "distance_Å": 4.27, "neighbours": 3, "spins": "parallel", "J_meV": -2.74}, {"pair": "Co–Co", "distance_Å": 4.46, "neighbours": 6, "spins": "parallel", "J_meV": -1.03}, {"pair": "Co–Co", "distance_Å": 4.49, "neighbours": 3, "spins": "opposed", "J_meV": -4.0}, {"pair": "Co–Co", "distance_Å": 6.18, "neighbours": 3, "spins": "parallel", "J_meV": 4.14}, {"pair": "Co–Co", "distance_Å": 6.33, "neighbours": 3, "spins": "opposed", "J_meV": -1.06}, {"pair": "Co–Co", "distance_Å": 7.73, "neighbours": 6, "spins": "parallel", "J_meV": -0.26}, {"pair": "Co–Co", "distance_Å": 13.03, "neighbours": 3, "spins": "opposed", "J_meV": 0.3}, {"pair": "Co–Co", "distance_Å": 13.03, "neighbours": 3, "spins": "opposed", "J_meV": -0.01}]}, "ground_state": {"method": "r²SCAN", "program": "dft", "energy_above_hull_meV_per_atom": 169, "magnetic_order": "antiferromagnetic", "kind_of_order_is_decided_in_this_method": false}, "notes_on_the_results": {"notes": ["With all its spins parallel, the crystal lies 3.9 meV per spin above this order in r²SCAN, which is far less than in the model. So its spins don't follow the model, and none of these values can be relied on.", "In this calculation it is a metal. The moments on Sc1 (0.12 μB), Sc2 (0.18 μB) and Ru (0.13 μB) count as induced, and not as spins.", "All of one atom's couplings add up to: Co +12.7 meV. In such a sum each counts as positive where it favours this order. The model fades them out between 7 and 14 Å, and each sum is of the faded ones, though the chief couplings are given whole. In the model, parallel spins lie 16 meV per spin above this order, with the structure held.", "Cooled in UppASD, the model ends in a spiral or canted state, 3.5 meV per spin below this order. That gain is 35.3% of the cooled state's energy. In that state the Co–Co pairs at 4.27 Å that are parallel in this order have a mean cosine of −0.35, and the Co–Co pairs at 4.46 Å that are parallel in this order have a mean cosine of −0.29.", "In a classical Monte Carlo (UppASD) the cooled state orders at 39 K, against 76 K in mean field. Since that state isn't the collinear order that was calculated, neither of its temperatures is given as a value. Couplings from small turns may not hold so far from the calculated order, so they suggest only that turning some spins would lower it. Moments this small change their size as they turn, which the model leaves out, so the temperatures may be wrong by a factor of two or more.", "The remaining notes are on the crystal's structure and ground state.", "The magnetic order is undecided, since the lowest states are too close to rank with confidence. Only some starts reach its moments, and DFT often gives such a metal moments that the real one lacks, so this one's may not be real."]}, "run_times": {"this_property": ["r²SCAN single point (14 atoms, 100 k-points, spin-polarised, light settings): 18 s on 4 vCPUs (AMD EPYC).", "r²SCAN single point with exchange couplings (14 atoms, 432 k-points, spin-polarised): 36 min on 16 vCPUs (AMD EPYC).", "UppASD, classical Heisenberg Monte Carlo temperature scan with the model's ground state (4 spins and 376 couplings per cell, supercells of some thousands of spins): 91 s on 16 vCPUs (AMD EPYC).", "Together these used 10 vCPU-hours."]}}